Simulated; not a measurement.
{"formula": "Sr(NO3)2", "space_group": "Pa-3", "property": "relaxed structure and ground state", "method": {"name": "PBE+D3", "program": "dft", "in_general": "The crystal is relaxed with density functional theory in a plane-wave PAW code, using PBE+D3, with spin. That is PBE, a GGA functional, with the D3(BJ) correction for dispersion forces. DFT starts from a learned potential's guess (PET-MAD or PET-OMat) where that lies near the starting structure, and from the starting structure too where the guess goes far. A few collinear magnetic orders are tried wherever a moment survives, and the relaxation keeps the starting symmetry unless such an order lowers it. All this is at 0 K, for perfectly ordered crystals, without zero-point energy, spin–orbit coupling or a Hubbard U."}, "values": {"volume_Å3_per_atom": 13.32, "density_g_per_cm3": 2.93, "formation_energy_eV_per_atom": -1.174, "band_gap_eV": 3.82, "least_direct_gap_eV": 3.82, "magnetic_order": "none"}, "structure": {"cell": {"a": 7.827}, "sites": [["Sr", "4a", 0, 0, 0], ["N", "8c", 0.3433, 0.3433, 0.3433], ["O", "24d", 0.0254, 0.7282, 0.783]], "relaxed_in": "PBE+D3", "starting_structure": "a measured one from the Crystallography Open Database", "before_relaxation": {"space_group": "Pa-3", "cell": {"a": 7.781}, "sites": [["Sr", "4a", 0, 0, 0], ["N", "8c", 0.3451, 0.3451, 0.3451], ["O", "24d", 0.0246, 0.7262, 0.785]]}}, "measured": ["Measured at an unlisted temperature: a = 7.781 Å (Nowotny and Heger, Acta Crystallographica C, 1983; COD 9011344). The relaxed volume is 1.8% larger. In the measured cell, the relaxed fractional coordinates put every atom within 0.03 Å of its measured place."], "notes_on_the_results": {"notes": ["Relaxed Sr(NO₃)₂: space group Pa-3, 36 atoms in the primitive cell, 13.32 Å³ per atom, 2.93 g/cm³", "Neighbours: Sr has 12 O (6 at 2.73 and 6 at 2.85 Å) [distorted SrO₁₂ cuboctahedron]. N has 3 O at 1.26 Å. O has 1 N at 1.26 Å and 2 Sr at 2.73 and 2.85 Å.", "Formation energy: −1.174 eV per atom, from fcc Sr (space group Fm-3m), N₂ molecules and O₂ molecules.", "Magnetism: no moments survive from a start with parallel spins.", "Band gap (PBE+D3): 3.82 eV, direct, at Γ."]}, "run_times": {"this_calculation": ["The learned potential PET-MAD, first guess at the structure, which DFT may not use (36 atoms): 12 s on 4 vCPUs (Intel Xeon).", "PBE+D3 single point, 2 runs (36 atoms): 8 s (5×5×5 k-mesh) and 11 s (3×3×3 k-mesh, spin-polarised) on 4 vCPUs (AMD EPYC).", "PBE+D3 relaxation (36 atoms, 3×3×3 k-mesh, 7 steps): 36 s on 4 vCPUs (AMD EPYC).", "PBE+D3 single point with band energies (36 atoms, 3×3×3 k-mesh, bands at 22 k-points): 5 s on 16 vCPUs (AMD EPYC).", "PBE+D3 single point with band energies (36 atoms, 3×3×3 k-mesh, bands at 2 k-points): 5 s on 4 vCPUs (AMD EPYC).", "s-dftd3, D3 dispersion energies at several volumes (36 atoms): 1 s on 4 vCPUs (AMD EPYC).", "Together these used 6.2 vCPU-minutes."]}}